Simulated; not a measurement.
{"formula": "Cs2LuScS4", "space_group": "P-3m1", "property": "effective masses", "method": {"name": "r²SCAN+rVV10 without spin–orbit coupling or phonons, as the bare bands' conductivity masses, averaged over each edge's carriers at 300 K", "program": "The DFT code and BoltzTraP2 26.3.1", "known_error": "In our tests against HSE06 with spin–orbit coupling, r²SCAN's mean masses were 8% off for the electrons of 12 semiconductors and 13% off for the holes of nine, which were mostly too light."}, "notes": ["A carrier's mass is the harmonic mean over directions.", "The distance to the next band is the least at one k-point, among the states within 0.1 eV of the edge.", "Spin–orbit coupling splits a degenerate valence top, and can make the holes' density-of-states mass lighter.", "The remaining notes are on the crystal's structure and ground state.", "The gap in r²SCAN+rVV10 is typically 20 to 30% too narrow, by our tests."], "values": {"electron_mass_mₑ": 0.65, "electron_masses_by_direction_mₑ": {"in the ab plane": 0.57, "along c": 0.91}, "electron_density_of_states_mass_mₑ": 1.5, "effective_density_of_conduction_states_at_300_K_per_cm3": 4.6e+19, "conduction_bottom_at": "M", "distance_to_the_next_conduction_band_eV": 0.42, "hole_mass_mₑ": 1.0, "hole_masses_by_direction_mₑ": {"in the ab plane": 0.71, "along c": 18}, "hole_density_of_states_mass_mₑ": 2.4, "effective_density_of_valence_states_at_300_K_per_cm3": 9.5e+19, "valence_top_at": "Γ", "distance_to_the_next_valence_band_eV": 0.0}, "structure": {"cell": {"a": 3.914, "c": 15.891}, "sites": [["Cs", "2d", "1/3", "2/3", 0.253], ["Lu", "1a", 0, 0, 0], ["Sc", "1b", 0, 0, 0.5], ["S", "2d", "1/3", "2/3", 0.5857], ["S", "2d", "1/3", "2/3", 0.9081]], "relaxed_in": "r²SCAN+rVV10", "starting_structure": "a calculated one from the Open Quantum Materials Database"}, "ground_state": {"method": "r²SCAN+rVV10", "program": "dft", "energy_above_hull_meV_per_atom": 4, "magnetic_order": "none"}, "notes_on_the_results": {"notes": ["Two bands meet at the valence top, to within 5 meV."]}, "run_times": {"this_property": ["r²SCAN+rVV10 single point with band energies, 2 runs (8 atoms, 72 k-points): 7 s (bands at 1 k-point) and 13 s (bands at 38 k-points) on 4 vCPUs (AMD EPYC).", "r²SCAN+rVV10 single point with band energies, 4 runs (8 atoms, 72 k-points): from 6 s (bands at 124 k-points) to 12 s (bands at 320 k-points) on 16 vCPUs (AMD EPYC), summing to 38 s.", "BoltzTraP2, band interpolation and Boltzmann transport (8 atoms, 7 bands, 355 irreducible k-points): 5 s on 4 vCPUs (Intel Xeon).", "Together these used 12 vCPU-minutes."]}}